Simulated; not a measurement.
{"material": "amorphous Zn₆₀In₃₀W₁₀ oxide", "nominal_atomic_percent": {"In": 12.77, "O": 57.45, "W": 4.26, "Zn": 25.53}, "how_its_cells_were_made": "The learned potential PET-MAD-S 1.6 cooled 6 melts of about 99 atoms (starting temperature 3000 to 3500 K) at 66 to 76 K/ps, with its pressure corrected to DFT's, to 45% of their starting temperature, and then to 300 K in a few ps. VASP, in r²SCAN+rVV10 without spin, then relaxed each glass's atoms and volume at 0 K. Springs kept the hot anions from pairing. So fast a quench leaves more disorder than a real glass has, and the composition may really crystallise or unmix.", "cell": "Number 1 of 6. One cell's values scatter about the glass's.", "atoms_in_the_cell": {"In": 12, "O": 55, "W": 4, "Zn": 25}, "structure": {"method": "A learned potential's quench, last relaxed in r²SCAN+rVV10 by our DFT code.", "cubic_cell_side_angstrom": 10.752, "positions_angstrom": {"In": [[0.11, 9.82, 0.62], [3.34, 0.77, 2.65], [8.84, 7.71, 10.42], [10.65, 6.56, 2.83], [5.35, 8.36, 1.38], [0.64, 8.97, 5.73], [5.16, 10.54, 8.68], [7.31, 5.25, 2.14], [1.37, 3.43, 1.58], [5.31, 5.09, 7.41], [5.35, 6.84, 4.29], [7.07, 2.85, 9.84]], "O": [[8.37, 0.92, 6.62], [0.35, 1.87, 7.86], [5.04, 2.06, 2.98], [1.94, 9.81, 1.72], [2.56, 9.41, 6.72], [6.13, 1.59, 8.46], [0.8, 6.93, 6.67], [0.2, 5.1, 1.39], [5.11, 8.96, 7.23], [6.21, 4.08, 0.53], [5.76, 6.78, 8.62], [1.37, 0.19, 10.01], [1.79, 2.07, 3.03], [9.45, 4.68, 6.07], [7.83, 10.53, 3.25], [0.03, 8.11, 10.03], [4.4, 9.24, 10.11], [8.16, 5.85, 0.23], [1.11, 7.69, 4.17], [3.51, 6.19, 5.54], [5.49, 4.98, 3.28], [9.32, 10.64, 9.92], [10.18, 2.56, 4.54], [7.23, 4.13, 8.09], [10.44, 10.63, 4.82], [4.84, 6.62, 0.39], [2.57, 6.38, 9.05], [7.13, 9.51, 8.58], [3.24, 4.22, 1.11], [5.08, 3.43, 6.2], [6.31, 6.61, 6.17], [8.31, 7.2, 8.23], [1.35, 3.29, 10.13], [7.41, 3.22, 5.04], [4.28, 3.93, 8.83], [4.87, 10.17, 2.11], [3.34, 0.9, 8.3], [9.12, 2.89, 10.35], [1.09, 5.1, 4.13], [10.66, 9.78, 7.44], [3.87, 7.36, 2.81], [5.17, 8.89, 4.68], [6.78, 7.3, 2.74], [1.81, 4.32, 6.72], [7.8, 8.81, 6.0], [10.39, 5.25, 8.84], [10.35, 0.98, 1.53], [6.98, 1.35, 0.7], [7.32, 8.81, 0.57], [4.85, 0.66, 5.94], [9.79, 8.22, 1.83], [2.87, 10.23, 4.31], [8.45, 3.48, 2.62], [8.93, 5.66, 3.69], [3.67, 1.42, 0.58]], "W": [[1.77, 5.74, 5.66], [6.92, 8.04, 7.34], [4.08, 9.86, 5.7], [8.99, 3.9, 4.5]], "Zn": [[6.32, 0.64, 2.52], [8.07, 8.77, 2.56], [0.2, 0.97, 3.34], [0.64, 3.73, 8.2], [4.03, 7.46, 9.43], [10.31, 1.33, 6.23], [10.45, 1.55, 9.77], [8.74, 1.99, 1.45], [2.47, 8.59, 3.09], [6.29, 5.75, 10.2], [4.8, 2.92, 1.17], [5.4, 3.33, 4.34], [2.92, 4.74, 9.95], [3.04, 10.26, 0.19], [9.82, 4.69, 10.63], [2.59, 1.88, 9.82], [4.02, 5.69, 1.93], [0.78, 6.92, 8.75], [7.55, 10.53, 10.6], [8.77, 5.27, 7.78], [7.04, 2.38, 6.84], [4.22, 2.41, 7.55], [1.52, 10.69, 8.07], [8.94, 10.38, 8.03], [8.33, 10.56, 5.04]]}}, "density": {"method": "The volume that VASP's r²SCAN+rVV10 gave after the learned potential's quench.", "known_error": "It was 4% from the measured density (root mean square) in 45 oxide glasses and dense films.", "g_per_cm3": 6.18}, "thermal_conductivity": {"method": "Calculated by the harmonic theory of Allen and Feldman, in r²SCAN+rVV10 without spin, by our plane-wave PAW DFT code. That relaxed the cell's atoms again at its volume, to 0.003 eV/Å, and found its force constants by perturbation theory, at 500 eV and Γ. They were interpolated to 4×4×4 wavevectors, with the long-ranged forces of the Born charges. A mode's diffusivity sums its couplings to the others by the heat flux, and we gave that sum's delta function a Gaussian's standard deviation of 0.95 meV, which is four spacings of the lower half of the modes. The modes have Bose–Einstein statistics, and the structure is frozen at every temperature. Anharmonicity, the long free paths of sound waves, any electrons' heat and a film's interfaces are left out.", "known_error": "It usually reads low, and it failed its check on films. For about 55 bulk oxide glasses at room temperature, it gave a median 0.8 of the measured value, and 0.65 to 1.1 for eight in ten. About a quarter of those were measured as diffusivities, which we multiplied by our own heat capacities. For 19 oxide and nitride films the median was 0.8 too, but that range was 0.5 to 1.6, and it predicted the changes between one laboratory's films no better than assuming none. In–Zn and In–Ga–Zn oxides read 0.45 to 0.75, and no oxide of Hf or Zr could be checked. Other temperatures are nearly unchecked, and the cold values can be much lower still, as Si₃N₄'s was at 100 K.", "at_300_k_w_per_m_k": 0.684, "along_x_y_and_z_at_300_k_w_per_m_k": [0.619, 0.712, 0.72], "by_temperature_w_per_m_k": {"100 K": 0.424, "150 K": 0.532, "200 K": 0.603, "250 K": 0.651, "300 K": 0.684, "400 K": 0.723, "500 K": 0.745, "600 K": 0.757}}, "dielectric_response": {"method": "Perturbation theory in r²SCAN+rVV10 by our DFT code, on a shifted 2×2×2 mesh, with the ions' part from the harmonic modes at Γ. One soft mode can dominate that part in a cell.", "known_error": "These weren't themselves checked against measurements. In 356 oxide cells both constants were a median 2% above those of a method in VASP, whose static constant erred by about 25% against measured oxides. That one was 1.6 to 1.8 times too high for five of nine films with much La or Zr, and only 0.4 to 0.6 of the four highest measured constants, those of Nb₂O₅, SrTa₂O₆, LaLuO₃ and a bismuth borate.", "electronic_dielectric_constant": 4.24, "static_dielectric_constant": 15.8, "mean_born_charges_e": {"In": 3.25, "O": -2.08, "W": 5.46, "Zn": 2.13}}, "run_times": ["r²SCAN+rVV10 relaxation, perturbation theory with a field and Allen–Feldman sums in our DFT code (96 atoms): 647 s on 16 vCPUs (AMD EPYC)."]}